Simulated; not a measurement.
{"formula": "DyNiBi", "space_group": "F-43m", "property": "point defect", "of": {"defect": "Sn on Bi's site"}, "method": {"name": "r²SCAN supercell at one k-point, searched from several starting structures in PBEsol, corrected for its size, and set against HSE06's band edges", "program": "VASP 6.6.1, with our DFT code for the band edges and the permittivity, and pydefect 0.10.1 for the correction", "known_error": "Twenty-four acceptors' levels were 0.26 eV from measured ones on average, and mostly too deep; formation energies were 0.5 eV off for Schottky and Frenkel pairs, nearly all in halides, and a like calculation of neutral oxygen vacancies was 0.8 eV off."}, "notes": ["Charges from +1 to −1 were calculated, in a supercell of 48 atoms whose images lie 11.1 Å apart. There, at one mean-value k-point, away from Γ, VASP relaxed eight defect structures with PBEsol, and then, with r²SCAN, the best at each charge that the defect held. A relaxation stops, often at its first step in the second functional, once it is predicted to gain under 4 meV more in the first or 8 meV in the second, and that gain is counted. One that runs out of steps may have up to 50 meV left. The size correction (after Kumagai and Oba) uses a static permittivity of 23.", "This method can miss carriers that trap themselves on low-spin Co in its oxides, so it may miss one on Ni here, and a shallow level may in truth be deep.", "Only the nearest neighbours are listed, so longer bonds may be left out.", "The remaining notes are on the crystal's structure and ground state.", "Dy is calculated as trivalent, with its 4f electrons held in the core, so their moment and levels are left out. Its PAW file is pslibrary's, regenerated with an added f projector that was set by agreement with VASP.", "Without spin–orbit coupling, the gap in r²SCAN of a compound of Pb, Bi or Po can be far wider than the real one, as it is in PbTe and Bi₂Te₃.", "The ground state's values with spin–orbit coupling are our DFT code's without it, plus the changes that VASP finds in r²SCAN, since our DFT code can't add it with our PAW files that hold 4f electrons in the core."], "caution": "Some of these results are doubtful; see the notes after them.", "structure": {"cell": {"a": 6.428}, "sites": [["Dy", "4a", 0, 0, 0], ["Ni", "4c", 0.25, 0.25, 0.25], ["Bi", "4b", 0.5, 0.5, 0.5]], "relaxed_in": "r²SCAN", "starting_structure": "a calculated one from the Materials Project"}, "values": {"host_band_gap_eV": 0.31, "stable_charges": [0, -1], "transition_levels": [{"charges": "0/-1", "above_valence_band_eV": 0.01, "below_conduction_band_eV": 0.3, "kind": "shallow acceptor"}], "formation_energy_with_fermi_level_at_valence_band_top_eV": {"0": -0.12, "-1": -0.11}, "formation_energy_with_fermi_level_in_mid_gap_eV": -0.27, "growth_for_these_energies": {"favours_the_defect": "most", "chemical_potentials_from_elements_at_0_K_eV": {"Sn": -0.37, "Bi": -0.56}, "in_equilibrium_with": ["solid DyNiSn from the Materials Project"]}}, "ground_state": {"method": "r²SCAN", "program": "our DFT code", "energy_above_hull_meV_per_atom": 0, "magnetic_order_without_4f_moments": "none"}, "notes_on_the_results": {"notes": ["Its formation energy is below zero at every Fermi level, so either the crystal takes up this defect in bulk, or a competing phase that would limit it isn't listed.", "Aligned by the mean electrostatic potential, HSE06's valence-band top lies 0.09 eV below r²SCAN's, and its conduction-band bottom 0.08 eV below r²SCAN's, whose gap is 0.30 eV with the supercell's settings. These values leave out spin–orbit coupling, which narrows the ground state's gap by 0.06 eV. The 4f electrons of Dy are held in the core, so any band edge, level or trapping that they would bring is left out. Unless it is said below, a deep level stays put while those edges move, so its depth changes by that edge's shift.", "The level (0/−1) is shallow: no deeper state of its hole was found by a search that began in PBEsol, and a hydrogen-like model with a calculated band mass of 0.39 free-electron masses binds it by roughly 0.01 eV.", "At a charge of −1, it has 4 Ni at 2.75 Å and 6 Dy at 3.17 Å, where Bi had 4 Ni at 2.78 Å and 6 Dy at 3.21 Å.", "The remaining notes are on the crystal's structure and ground state.", "The ground state's band edges weren't searched for again with spin–orbit coupling, so its gap with that may be too wide."]}, "run_times": {"this_property": ["Our DFT code, r²SCAN single point (3 atoms, 5×5×5 k-mesh): 4 s on 4 vCPUs (AMD EPYC).", "Our DFT code, HSE06 single point (3 atoms, 6×6×6 k-mesh): 25 s on 16 vCPUs (AMD EPYC).", "Our DFT code, r²SCAN single point with band energies (3 atoms, 7×7×7 k-mesh, bands at 4 k-points): 6 s on 4 vCPUs (AMD EPYC).", "Our DFT code, r²SCAN DFPT Γ-point phonons, permittivity and Born charges with their ground state (3 atoms, 7×7×7 k-mesh, 10×10×10 non-uniform k-mesh for the field's response in a reduced basis): 2.0 min on 4 vCPUs (AMD EPYC).", "pydefect, finite-size charge corrections, 7 runs: 2 to 3 s each on 4 vCPUs (AMD EPYC), summing to 17 s.", "Its runs, timed or not, include those on the perfect crystal, and any on an element, but not those behind its hull of competing phases."]}}